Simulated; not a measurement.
{"formula": "Cs3Nb2AsSe11", "space_group": "Cc", "property": "relaxed structure and ground state", "method": {"name": "rev-vdW-DF2", "program": "VASP 6.6.1", "in_general": "The crystal is relaxed with density functional theory in VASP, a plane-wave PAW code, using rev-vdW-DF2, a nonlocal van der Waals functional, with spin. DFT starts from a learned potential's guess (PET-MAD or PET-OMat) where that lies near the starting structure, and from the starting structure too where the guess goes far. A few collinear magnetic orders are tried wherever a moment survives, and the relaxation keeps the starting symmetry unless such an order lowers it. All this is at 0 K, for perfectly ordered crystals, without zero-point energy, spin–orbit coupling or a Hubbard U. VASP gives the energies, forces and stresses, and our own optimiser moves the atoms and the cell, with the stress corrected for the finite cutoff."}, "structure": {"cell": {"a": 15.214, "b": 13.792, "c": 10.188, "beta": 97.89}, "sites": [["Cs", "4a", 0, 0.0705, 0], ["Cs", "4a", 0.1056, 0.4217, 0.7613], ["Cs", "4a", 0.2503, 0.0733, 0.6662], ["Nb", "4a", 0.1965, 0.2333, 0.2734], ["Nb", "4a", 0.3771, 0.3032, 0.086], ["As", "4a", 0.4628, 0.1703, 0.8215], ["Se", "4a", 0.0276, 0.1651, 0.6669], ["Se", "4a", 0.085, 0.3123, 0.0885], ["Se", "4a", 0.1123, 0.3377, 0.4346], ["Se", "4a", 0.1292, 0.0872, 0.3298], ["Se", "4a", 0.2039, 0.2139, 0.0168], ["Se", "4a", 0.2912, 0.4646, 0.0296], ["Se", "4a", 0.2992, 0.4061, 0.2521], ["Se", "4a", 0.321, 0.2601, 0.4749], ["Se", "4a", 0.3645, 0.1725, 0.2881], ["Se", "4a", 0.3859, 0.1151, 0.0098], ["Se", "4a", 0.3946, 0.3278, 0.8322]], "relaxed_in": "rev-vdW-DF2", "starting_structure": "a measured one from the Crystallography Open Database", "before_relaxation": {"space_group": "Cc", "cell": {"a": 15.254, "b": 13.748, "c": 10.187, "beta": 98.37}, "sites": [["Cs", "4a", 0, 0.0683, 0], ["Cs", "4a", 0.1088, 0.4239, 0.7581], ["Cs", "4a", 0.2521, 0.0761, 0.6726], ["Nb", "4a", 0.1986, 0.2302, 0.2736], ["Nb", "4a", 0.3805, 0.2973, 0.0875], ["As", "4a", 0.4662, 0.1649, 0.8272], ["Se", "4a", 0.0277, 0.1669, 0.6697], ["Se", "4a", 0.0895, 0.3078, 0.084], ["Se", "4a", 0.1156, 0.336, 0.4323], ["Se", "4a", 0.1316, 0.0873, 0.3293], ["Se", "4a", 0.2045, 0.2109, 0.0186], ["Se", "4a", 0.2949, 0.4583, 0.0279], ["Se", "4a", 0.3017, 0.4036, 0.2461], ["Se", "4a", 0.3247, 0.2558, 0.4738], ["Se", "4a", 0.3655, 0.17, 0.2918], ["Se", "4a", 0.3957, 0.1104, 0.0126], ["Se", "4a", 0.3973, 0.3198, 0.8341]]}}, "values": {"volume_Å3_per_atom": 31.14, "density_g_per_cm3": 4.79, "formation_energy_eV_per_atom": -0.772, "band_gap_eV": 1.07, "least_direct_gap_eV": 1.18, "magnetic_order": "none"}, "measured": ["Measured at an unlisted temperature: a = 15.254 Å, b = 13.748 Å, c = 10.187 Å and β = 98.37° (Do and Kanatzidis, Journal of Alloys and Compounds 381, 41, 2004; COD 1536475). The relaxed volume is 0.2% larger. In the measured cell, the relaxed fractional coordinates put every atom within 0.13 Å of its measured place. One Se atom's nearest Se in the measured crystal lies at 2.37 Å, and in the relaxed one those two lie 2.45 Å apart. Either the calculation or the measurement may be at fault, since published coordinates are often much less sure than the cell."], "notes_on_the_results": {"notes": ["Relaxed Cs₃Nb₂AsSe₁₁: space group Cc, 34 atoms in the primitive cell, 31.14 Å³ per atom, 4.79 g/cm³", "Neighbours: Cs1 has 11 Se at 3.54 to 4.18 Å [1 more Se at 4.50 Å]. Cs2 has 11 Se at 3.54 to 4.22 Å and 1 As at 4.15 Å [1 more Se at 4.54 Å]. Cs3 has 10 Se at 3.45 to 4.36 Å and 1 As at 3.65 Å [2 more Se at 4.64 to 4.68 Å]. Nb1 has 7 Se at 2.37 to 2.87 Å [distorted NbSe₇ pentagonal bipyramid]. Nb2 has 7 Se at 2.36 to 2.91 Å [distorted NbSe₇ pentagonal bipyramid]. As has 3 Se (1 at 2.41, 1 at 2.42 and 1 at 2.50 Å) and 2 Cs at 3.65 and 4.15 Å. Se1 and Se4 have 1 Nb at 2.36 to 2.37 Å and 4 Cs at 3.45 to 3.81 Å. Se2 has 1 Se at 2.45 Å, 1 Nb at 2.60 Å (Se–Se–Nb 63°) and 3 Cs (1 at 3.64, 1 at 3.71 and 1 at 4.06 Å). Se3 has 1 As at 2.41 Å, 1 Nb at 2.64 Å (As–Se–Nb 101°) and 2 Cs at 3.54 and 3.75 Å. Se5 has 1 Se at 2.45 Å, 2 Nb at 2.65 and 2.91 Å and 4 Cs at 3.66 to 4.27 Å. Se6 has 1 Se at 2.39 Å, 1 Nb at 2.60 Å (Se–Se–Nb 63°) and 3 Cs (1 at 3.55, 1 at 3.70 and 1 at 4.22 Å). Se7 and Se9 have 1 Se at 2.39 to 2.42 Å, 2 Nb at 2.61 to 2.87 Å and 2 Cs at 3.70 to 3.94 Å. Se8 has 1 Se at 2.42 Å, 1 Nb at 2.62 Å (Se–Se–Nb 64°) and 2 Cs at 3.49 and 3.57 Å. Se10 has 1 As at 2.50 Å, 1 Nb at 2.72 Å (As–Se–Nb 89°) and 3 Cs (1 at 3.80, 1 at 3.85 and 1 at 3.96 Å). Se11 has 1 As at 2.42 Å, 1 Nb at 2.66 Å (As–Se–Nb 92°) and 2 Cs at 3.99 and 4.18 Å. The shortest Nb–Nb distance is 3.68 Å.", "Formation energy: −0.772 eV per atom, from bcc Cs (space group Im-3m), bcc Nb (space group Im-3m), grey As (space group R-3m) and trigonal Se (space group P3_121).", "Magnetism: no moments survive from a start with parallel spins.", "Band gap (rev-vdW-DF2): 1.07 eV, indirect, from Γ to a point near k = (0.89, 0.05, −0.5). The least direct gap is 1.18 eV, at a point near k = (0.83, 0, −0.5). Here k is in the reciprocal axes of the conventional cell."]}, "run_times": {"this_calculation": ["The learned potential PET-MAD, first guess at the structure, which DFT may not use (34 atoms): 17 s on 4 vCPUs (AMD EPYC).", "VASP, rev-vdW-DF2 single point, 2 runs (34 atoms): 6.0 min (9 k-points, spin-polarised, light settings) and 6.9 min (24 k-points) on 32 vCPUs (AMD EPYC).", "The learned potential PET-OMat, finite-difference Hessian to precondition DFT's relaxation (34 atoms): 18 s on 4 vCPUs (AMD EPYC).", "VASP, rev-vdW-DF2 relaxation (34 atoms, 9 k-points, 6 steps): 20 min on 32 vCPUs (AMD EPYC).", "VASP, rev-vdW-DF2 single point with band energies (34 atoms, 12 k-points, bands at 111 k-points): 44 min on 32 vCPUs (AMD EPYC).", "Together these used 41 vCPU-hours."]}}